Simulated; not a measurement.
{"formula": "HfZrP", "space_group": "Pnma", "property": "Bader charges", "method": {"name": "r²SCAN, with Bader's analysis of the density", "program": "our DFT code", "known_error": "In our tests on over 100 crystals, our DFT code's and VASP's mean charges of an element differed by 0.01 e in the median, and by about 0.3 e at most, in perchlorates, where our DFT code's match a calculation with all the electrons."}, "notes": ["A Bader charge is not an oxidation state: in a salt it's usually smaller, and in an alloy it also counts how the atoms share the space.", "Our own script averages the atoms' charges, and gives any maximum of the density on a bond between two like atoms of a non-metal or metalloid to those atoms.", "Electrons between the atoms, as in an electride, count as an atom's unless the density has a maximum there.", "The values leave out spin–orbit coupling."], "structure": {"cell": {"a": 7.082, "b": 3.563, "c": 8.765}, "sites": [["Hf", "4c", 0.1497, 0.25, 0.0613], ["Zr", "4c", 0.0143, 0.25, 0.674], ["P", "4c", 0.2775, 0.25, 0.3498]], "relaxed_in": "r²SCAN", "starting_structure": "a calculated one from the Alexandria database"}, "values": {"mean_charges_e": {"Hf": 0.78, "Zr": 1.18, "P": -1.95}, "mean_basin_volumes_Å3": {"Hf": 17.2, "Zr": 16.4, "P": 21.6}}, "ground_state": {"method": "r²SCAN", "program": "our DFT code", "energy_above_hull_meV_per_atom": 12, "magnetic_order": "none"}, "run_times": {"this_property": ["Our DFT code, r²SCAN single point with Bader charges (12 atoms, 400 k-points): 60 s on 4 vCPUs (AMD EPYC)."]}}